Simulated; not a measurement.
{"material": "amorphous Si₉₄B₆ oxide", "nominal_atomic_percent": {"B": 2.02, "O": 66.33, "Si": 31.65}, "how_its_cells_were_made": "The learned potential PET-MAD-S 1.6 cooled 6 melts of about 101 atoms (starting temperature 4500 K) at 120 K/ps, with its pressure corrected to DFT's, to 45% of their starting temperature, and then to 300 K in a few ps. VASP, in r²SCAN+rVV10 without spin, then relaxed each glass's atoms and volume at 0 K. Springs kept the hot anions from pairing. So fast a quench leaves more disorder than a real glass has, and the composition may really crystallise or unmix.", "cell": "Number 6 of 6. One cell's values scatter about the glass's.", "atoms_in_the_cell": {"B": 2, "O": 67, "Si": 32}, "structure": {"method": "A learned potential's quench, last relaxed in r²SCAN+rVV10 by our DFT code.", "cubic_cell_side_angstrom": 11.247, "positions_angstrom": {"B": [[2.47, 9.9, 3.74], [11.08, 2.9, 4.9]], "O": [[2.93, 1.75, 3.29], [5.04, 3.12, 7.93], [2.65, 0.29, 1.01], [10.03, 2.66, 5.75], [2.16, 10.8, 7.66], [7.34, 5.83, 8.81], [5.04, 8.52, 4.29], [5.08, 7.36, 8.73], [3.15, 9.0, 0.23], [1.06, 2.34, 5.14], [7.45, 1.23, 3.59], [1.94, 4.06, 0.55], [11.18, 10.06, 8.61], [10.86, 3.71, 3.83], [10.06, 10.23, 6.3], [9.38, 1.35, 1.61], [0.57, 8.46, 11.17], [3.3, 6.58, 3.64], [8.16, 7.84, 2.0], [4.84, 9.2, 6.76], [2.96, 1.93, 8.97], [0.21, 4.9, 10.11], [2.53, 6.52, 10.87], [8.68, 3.56, 7.89], [1.27, 5.97, 7.98], [7.29, 6.8, 4.2], [3.0, 10.02, 5.0], [0.03, 3.6, 7.84], [7.24, 8.43, 9.59], [0.63, 1.6, 2.04], [6.27, 1.92, 5.87], [2.95, 8.99, 2.84], [0.8, 5.85, 2.93], [4.29, 5.15, 1.1], [1.32, 6.2, 5.39], [10.07, 1.2, 7.93], [1.12, 8.41, 6.82], [5.27, 1.89, 10.29], [9.91, 5.84, 8.27], [3.36, 7.0, 6.78], [3.6, 10.84, 9.78], [7.11, 11.05, 10.29], [1.53, 10.78, 3.31], [6.05, 6.5, 10.95], [2.56, 4.22, 4.1], [7.91, 10.45, 2.0], [5.36, 11.06, 4.7], [6.86, 1.47, 1.05], [2.11, 8.54, 9.13], [5.03, 7.52, 1.9], [10.33, 9.31, 1.86], [8.6, 10.33, 8.4], [8.09, 8.32, 6.24], [8.22, 5.65, 6.33], [4.51, 0.63, 7.4], [5.08, 10.89, 0.6], [9.06, 9.29, 4.06], [11.09, 2.42, 11.0], [11.13, 11.11, 0.16], [6.84, 5.56, 1.98], [9.28, 9.41, 10.76], [3.67, 2.49, 5.72], [3.82, 4.24, 9.98], [5.91, 6.81, 6.36], [10.64, 4.4, 1.29], [9.34, 5.71, 3.05], [7.7, 10.91, 5.69]], "Si": [[3.12, 5.03, 11.23], [0.06, 5.07, 8.53], [6.06, 0.72, 11.12], [4.79, 7.61, 7.17], [7.93, 6.44, 2.79], [6.46, 7.02, 9.51], [1.33, 9.46, 8.05], [8.49, 5.19, 7.86], [10.81, 1.28, 0.87], [10.68, 9.55, 0.3], [1.97, 0.79, 2.4], [7.92, 0.83, 2.09], [10.0, 10.83, 7.81], [5.55, 6.16, 1.18], [8.72, 9.67, 5.58], [3.58, 10.55, 0.12], [8.03, 9.81, 9.81], [2.08, 8.08, 10.69], [6.72, 0.68, 4.93], [2.56, 2.68, 4.57], [4.88, 2.07, 6.7], [0.37, 3.92, 0.11], [7.4, 6.92, 5.78], [4.59, 9.75, 5.25], [1.76, 6.91, 6.77], [10.0, 2.71, 7.37], [4.29, 2.83, 9.35], [10.72, 4.93, 2.8], [2.0, 5.71, 4.01], [4.09, 7.88, 3.15], [8.85, 9.22, 2.48], [3.27, 0.42, 8.44]]}}, "density": {"method": "The volume that VASP's r²SCAN+rVV10 gave after the learned potential's quench.", "known_error": "It was 4% from the measured density (root mean square) in 45 oxide glasses and dense films.", "g_per_cm3": 2.33}, "thermal_conductivity": {"method": "Calculated by the harmonic theory of Allen and Feldman, in r²SCAN+rVV10 without spin, by our plane-wave PAW DFT code. That relaxed the cell's atoms again at its volume, to 0.003 eV/Å, and found its force constants by perturbation theory, at 500 eV and Γ. They were interpolated to 4×4×4 wavevectors, with the long-ranged forces of the Born charges. A mode's diffusivity sums its couplings to the others by the heat flux, and we gave that sum's delta function a Gaussian's standard deviation of 1.5 meV, which is four spacings of the lower half of the modes. The modes have Bose–Einstein statistics, and the structure is frozen at every temperature. Anharmonicity, the long free paths of sound waves, any electrons' heat and a film's interfaces are left out.", "known_error": "It usually reads low, and it failed its check on films. For about 55 bulk oxide glasses at room temperature, it gave a median 0.8 of the measured value, and 0.65 to 1.1 for eight in ten. About a quarter of those were measured as diffusivities, which we multiplied by our own heat capacities. For 19 oxide and nitride films the median was 0.8 too, but that range was 0.5 to 1.6, and it predicted the changes between one laboratory's films no better than assuming none. In–Zn and In–Ga–Zn oxides read 0.45 to 0.75, and no oxide of Hf or Zr could be checked. Other temperatures are nearly unchecked, and the cold values can be much lower still, as Si₃N₄'s was at 100 K.", "at_300_k_w_per_m_k": 1.06, "along_x_y_and_z_at_300_k_w_per_m_k": [1.09, 1.04, 1.05], "by_temperature_w_per_m_k": {"100 K": 0.521, "150 K": 0.73, "200 K": 0.875, "250 K": 0.981, "300 K": 1.06, "400 K": 1.17, "500 K": 1.24, "600 K": 1.29}}, "dielectric_response": {"method": "Perturbation theory in r²SCAN+rVV10 by our DFT code, on a shifted 2×2×2 mesh, with the ions' part from the harmonic modes at Γ. One soft mode can dominate that part in a cell.", "known_error": "These weren't themselves checked against measurements. In 356 oxide cells both constants were a median 2% above those of a method in VASP, whose static constant erred by about 25% against measured oxides. That one was 1.6 to 1.8 times too high for five of nine films with much La or Zr, and only 0.4 to 0.6 of the four highest measured constants, those of Nb₂O₅, SrTa₂O₆, LaLuO₃ and a bismuth borate.", "electronic_dielectric_constant": 2.21, "static_dielectric_constant": 3.96, "mean_born_charges_e": {"B": 2.16, "O": -1.62, "Si": 3.26}}, "run_times": ["r²SCAN+rVV10 relaxation, perturbation theory with a field and Allen–Feldman sums in our DFT code (101 atoms): 395 s on 16 vCPUs (AMD EPYC)."]}